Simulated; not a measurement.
{"formula": "UTl3", "space_group": "Pm-3m", "property": "magnetic ground state among collinear orders", "method": {"name": "r²SCAN", "program": "dft", "known_error": "On compounds of Ce, Yb and the actinides in our tests, it told rightly whether a magnet has a net moment or is an antiferromagnet in 29 of 41, and gave moments to 30 of 43 that have no magnetic order."}, "notes": ["The moments are spins alone, and a site's is that within a sphere whose radius is about 0.4 of its atom's shortest bond.", "The values with spin–orbit coupling rest on a further run, with no atom moved and the spins started along c. All the others leave it out.", "A partly filled 5f shell has several states in r²SCAN, and a calculation can end in one that is up to 0.1 eV per atom above the lowest, with another gap and another ranking of the magnetic orders. In our tests, r²SCAN's volumes for metals with moments on uranium ran from 4% too small to 7% too large.", "The moments on uranium are the spins alone, without the orbital moment, which opposes the spin and is usually as large or larger. The real moments on uranium, and their order, may be quite different, and in many such metals they vanish.", "DFT can miss strong correlation in the 5f bands of uranium, so the real states at the Fermi level may be quite different.", "r²SCAN can give a metal moments that are too large, or that the real one lacks, and can choose the wrong order."], "caution": "Some of these results are doubtful; see the notes after them.", "structure": {"cell": {"a": 4.758}, "sites": [["U", "1a", 0, 0, 0], ["Tl", "3c", 0, 0.5, 0.5]], "relaxed_in": "r²SCAN", "starting_structure": "a measured one from the Crystallography Open Database"}, "values": {"magnetic_order": "antiferromagnetic", "kind_of_order_is_decided_in_this_method": true, "net_moment_μB_per_formula_unit": 0.0, "site_moments_μB": {"U": [2.75, -2.75]}, "with_spin_orbit": {"sizes_of_spin_moments_μB": {"U": 2.57}}, "without_it_on_the_same_k_points": {"sizes_of_spin_moments_μB": {"U": 2.72}}, "list_of_orders": [{"order": "the ground state's order (spins opposed in 2/3 of the U–U pairs at 4.76 Å)", "energy_meV_per_magnetic_atom": -9.4}, {"order": "spins opposed in 1/3 of the U–U pairs at 4.76 Å", "energy_meV_per_magnetic_atom": -7.8}, {"order": "parallel spins", "energy_meV_per_magnetic_atom": 0}, {"order": "spins opposed in all of the U–U pairs at 4.76 Å", "energy_meV_per_magnetic_atom": 2.3}]}, "measured": ["The measured magnetic order is antiferromagnetic, at low temperature (quoted by Fujimori et al., arXiv:1709.06235, 2017).", "The measured ordered moment of its U atoms is 1.6 μB (quoted by Kolomiets et al., arXiv:1502.04948, 2015). In U the orbital moment opposes the spin and is often the larger, so the measured moment can't be compared with a calculated spin, and any nearness of the two is chance.", "A real order can be non-collinear, or repeat over a longer distance than any of the few arrangements that are calculated.", "An ordered moment that is measured by neutrons includes the orbital part, and in an antiferromagnet is lowered by zero-point fluctuations of the spins, while a calculated one is the spin within a sphere."], "ground_state": {"method": "r²SCAN", "program": "dft", "energy_above_hull_meV_per_atom": 0}, "notes_on_the_results": {"notes": ["By their coarse meshes of k-points, the list's energies can be several meV off.", "Spins are opposed in 2/3 of the U–U pairs at 4.76 Å and in 2/3 at 6.73 Å. The spins form alternating (110) layers, 3.4 Å apart.", "This is the lowest state found from five collinear starts. The list's distances and energies, per U, are from rougher runs with fewer k-points, on the structure relaxed from parallel spins. With the full k-points, and relaxed only where that promised a gain, this state lies 14.5 meV per U below parallel spins. Relaxing this order promised next to no gain, so its structure is the one to which the parallel start relaxed. The list leaves out the state without moments, which lies at +1374."]}}